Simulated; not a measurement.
{"material": "amorphous SiO₂/largely crystalline HfO₂ with an oxide layer of 75% Pa and 25% Ga", "family": "dipole layers between amorphous silica and largely crystalline hafnia", "design": {"dopant": "Pa", "codopant": "Ga", "share": 25}, "added_cations_1e14_per_cm2": {"Ga": 1.81, "Pa": 5.44}, "method": "Learned potentials made this structure. NEP89 quenched the two films, and PET-MAD relaxed them, and then, with every mass set to 25 u, melted the middle of the stack at 5000 K, held it at 3200 K for 4.5 ps, cooled it to 1400 K in 9 ps and then to 100 K, and relaxed it. r²SCAN at 500 eV (PAW, Γ point, dipole correction) then relaxed it for up to 12 steps, towards 0.12 eV/Å. Atoms tagged 0 stayed where the potentials put them, and those tagged 2 moved as one body. The undoped stacks' and crystalline oxides' values were calculated beforehand in the DFT code, with the same PAW files. A threshold shift is the vacuum step of a blank, which is the same stack with a layer of HfO₂, less this stack's.", "check_against_measurements": "This method missed its check: for six elements, differences between mean shifts were 0.32 V off, where 0.25 was allowed and predicting no change gives 0.44. That supports a large change's direction, and not its size. The other quantities are unchecked. No measured shift was compared for Ga. No measured shift was compared for Pa.", "limits": "There is no silicon channel, gate metal or fixed charge, and the layer was put at the interface by hand. The potentials have no explicit long-range electrostatics. PET-MAD's energies favour large dipoles more than r²SCAN's do, so it probably exaggerates differences between layers. The slab's free faces can set its gap. The melt's height is fixed by an assumed volume for each oxide, which the added thickness mostly repeats.", "note": "This is one small glass. Its step scatters from glass to glass by 0.6 to 1.2 V, depending on the layer, so only the mean of many is a prediction. A state's shares are as the DFT code divides it among the atoms, and another division would give other shares.", "zero_of_the_shifts": "The blank only adds HfO₂ to HfO₂, which should shift nothing, yet its vacuum step lies 0.26 ± 0.05 V from that of the stack with no layer, for an unknown cause. So the zero of these shifts is unsure by about that much, and those from the blank were mostly more negative than the measured ones. This layer's mean shift is negative from the blank and positive from the stack with no layer, so the calculation doesn't show which way it moves a threshold.", "threshold_shift_of_all_cells_V": {"mean": -0.136, "standard_error": 0.065, "cells": 128, "mean_from_the_stack_with_no_layer": 0.129}, "r2SCAN": {"vacuum_step_hafnia_less_silica_eV": 0.171, "slab_gap_eV": 2.347, "highest_filled_state_shares": {"O": 0.76, "Si": 0.0, "Hf": 0.01, "Ga": 0.0, "Pa": 0.23}, "lowest_empty_state_shares": {"O": 0.09, "Si": 0.0, "Hf": 0.0, "Ga": 0.0, "Pa": 0.9}, "threshold_shift_V": -1.055, "largest_force_left_eV_per_angstrom": 0.101, "dopants": {"Ga": {"effective_coordination_number": 3.93, "oxygen_bond_angstrom": 1.844, "share_of_its_oxygens_on_Si": 0.14, "share_of_its_oxygens_on_Hf": 0.43}, "Pa": {"effective_coordination_number": 4.12, "oxygen_bond_angstrom": 2.099, "share_of_its_oxygens_on_Si": 0.17, "share_of_its_oxygens_on_Hf": 0.39}}, "Si_O_Si_bridges": 46, "oxygens_on_one_Si": 4, "O_O_bonds": 0}, "structure_from_the_learned_potentials": {"cell_angstrom": [10.5, 10.5, 29.0], "elements": "O Si O O O O Si O O O Si O O Si O O Si Si Si O O Si O O O Si Si O Si O O O Si O O Si Si O O Si O Si O Si O O O O Si Si O O Si O O Si O O Si O O O O O O O Si O O O Si O O O Hf O O O O O Hf O O Hf O O Hf O O O Hf O O O Hf O O O Hf O Hf O O O O O O O O O O O Hf O O Hf Hf Hf O O Hf O O Hf Hf Hf Hf Hf Hf Hf O O O Hf Hf Hf O O O O O O Hf O Ga Ga O Pa O O O O O O O Pa Pa O Pa O O Pa O O O O Pa O O O", "tags": "01001000101100110111010010110011010010011000100000010010000101110110111111221222111211221221211221211122211212222211212222212122211111112111121211111111111111111111111111", "positions_angstrom": [[7.891, 5.193, 6.187], [9.299, 1.88, 10.264], [6.822, 0.282, 7.917], [1.609, 0.13, 7.867], [1.89, 1.675, 10.163], [0.536, 1.276, 5.746], [8.693, 3.921, 6.851], [8.406, 7.182, 7.888], [3.502, 8.965, 11.827], [0.491, 7.145, 7.78], [8.785, 4.714, 9.93], [7.793, 1.849, 9.726], [2.058, 3.404, 5.237], [9.74, 7.282, 8.827], [9.73, 6.071, 9.988], [7.08, 8.907, 9.768], [4.563, 2.6, 8.126], [2.17, 8.372, 11.098], [4.132, 4.369, 12.982], [7.285, 5.024, 10.352], [5.439, 8.671, 7.62], [9.886, 9.525, 11.005], [3.94, 5.146, 5.098], [1.858, 6.798, 5.508], [2.732, 7.893, 9.627], [4.308, 0.776, 5.797], [5.966, 5.818, 10.902], [0.993, 9.513, 11.235], [6.03, 9.64, 8.77], [7.02, 7.79, 5.714], [1.277, 6.163, 18.328], [4.028, 0.989, 11.756], [7.302, 1.797, 8.183], [9.783, 8.716, 9.578], [4.41, 7.724, 5.352], [0.564, 7.515, 6.184], [7.108, 8.63, 11.376], [9.622, 7.086, 5.556], [4.414, 2.258, 5.048], [3.287, 2.133, 10.9], [9.534, 0.618, 11.227], [1.221, 1.483, 8.67], [6.127, 2.892, 8.223], [3.434, 6.524, 5.834], [5.316, 4.81, 11.965], [3.928, 3.719, 7.171], [5.436, 10.142, 5.44], [4.317, 1.161, 7.388], [8.194, 6.815, 6.308], [3.628, 3.622, 5.582], [8.135, 2.38, 6.899], [1.412, 7.152, 11.811], [0.884, 2.815, 6.166], [3.536, 6.479, 7.444], [10.143, 1.532, 8.935], [1.424, 10.497, 6.245], [8.848, 4.271, 8.412], [2.868, 0.084, 5.509], [5.616, 8.594, 6.003], [9.546, 3.465, 10.758], [0.703, 9.109, 5.927], [6.58, 7.134, 11.641], [3.118, 3.321, 12.006], [4.818, 10.131, 9.725], [10.112, 3.799, 6.078], [4.116, 2.686, 9.653], [3.397, 6.47, 9.095], [1.507, 2.741, 7.682], [2.453, 5.347, 9.84], [8.664, 8.822, 11.905], [4.605, 10.043, 11.34], [4.917, 6.265, 9.735], [2.542, 5.164, 16.347], [3.077, 0.882, 20.28], [10.075, 0.599, 22.422], [8.328, 9.982, 22.136], [10.024, 0.866, 20.233], [6.576, 9.66, 23.947], [8.326, 7.259, 21.943], [8.323, 2.009, 21.936], [6.572, 4.89, 18.51], [10.074, 3.384, 20.061], [6.631, 4.772, 16.438], [4.824, 8.513, 23.524], [4.676, 3.555, 17.807], [6.488, 8.594, 20.114], [1.324, 8.515, 23.528], [1.324, 4.736, 22.138], [1.342, 0.755, 18.402], [4.824, 9.983, 22.133], [8.324, 3.26, 23.522], [8.295, 6.076, 18.362], [8.325, 4.734, 22.136], [0.493, 4.54, 13.397], [8.326, 7.471, 19.854], [3.076, 1.968, 23.892], [3.079, 7.219, 23.9], [6.493, 3.378, 19.871], [6.575, 5.848, 22.427], [8.312, 0.885, 18.276], [10.099, 10.02, 18.458], [4.798, 6.04, 18.343], [4.822, 4.735, 22.137], [6.571, 7.22, 23.895], [6.574, 1.968, 23.89], [3.046, 6.087, 20.234], [8.64, 3.502, 14.858], [4.821, 7.26, 21.94], [4.862, 8.79, 18.063], [4.822, 2.009, 21.936], [10.071, 1.966, 23.895], [1.324, 9.984, 22.135], [3.074, 0.599, 22.421], [1.321, 7.262, 21.946], [6.165, 1.902, 15.827], [8.337, 2.23, 19.81], [8.326, 8.512, 23.526], [10.022, 4.831, 18.616], [3.073, 9.661, 23.948], [1.321, 2.011, 21.938], [4.823, 3.26, 23.522], [10.076, 9.659, 23.951], [10.072, 7.217, 23.904], [1.377, 7.516, 19.834], [10.074, 5.85, 22.43], [1.302, 2.215, 19.788], [1.323, 3.262, 23.524], [6.576, 0.597, 22.42], [3.073, 5.85, 22.429], [6.589, 10.013, 18.655], [10.069, 6.106, 20.279], [9.766, 9.695, 16.486], [6.638, 0.869, 20.29], [3.047, 4.842, 18.429], [4.806, 7.458, 19.793], [4.798, 2.226, 19.786], [6.574, 4.408, 23.95], [6.565, 6.1, 20.269], [4.869, 0.796, 18.42], [6.844, 9.946, 16.573], [3.316, 10.366, 16.453], [10.074, 4.407, 23.952], [3.095, 10.136, 18.538], [3.072, 4.408, 23.952], [8.325, 5.088, 15.704], [5.304, 3.507, 15.999], [3.101, 3.383, 19.883], [8.226, 1.746, 16.042], [6.223, 8.57, 14.506], [10.114, 5.079, 16.474], [10.193, 8.627, 19.973], [8.366, 3.542, 18.153], [2.193, 2.366, 14.912], [6.047, 9.706, 12.004], [8.223, 6.862, 15.326], [8.45, 8.843, 15.085], [0.963, 3.555, 15.596], [1.264, 3.589, 18.145], [1.389, 5.064, 11.751], [3.038, 5.539, 13.082], [10.219, 1.929, 16.387], [1.65, 7.215, 16.111], [3.107, 8.656, 19.994], [4.67, 3.782, 14.328], [8.3, 8.864, 18.441], [3.481, 7.814, 15.438], [4.88, 9.472, 15.653], [0.333, 7.725, 14.826], [8.401, 0.259, 14.398], [1.461, 8.715, 18.012]]}, "structure_after_r2SCAN": {"cell_angstrom": [10.5, 10.5, 29.0], "elements": "O Si O O O O Si O O O Si O O Si O O Si Si Si O O Si O O O Si Si O Si O O O Si O O Si Si O O Si O Si O Si O O O O Si Si O O Si O O Si O O Si O O O O O O O Si O O O Si O O O Hf O O O O O Hf O O Hf O O Hf O O O Hf O O O Hf O O O Hf O Hf O O O O O O O O O O O Hf O O Hf Hf Hf O O Hf O O Hf Hf Hf Hf Hf Hf Hf O O O Hf Hf Hf O O O O O O Hf O Ga Ga O Pa O O O O O O O Pa Pa O Pa O O Pa O O O O Pa O O O", "tags": "01001000101100110111010010110011010010011000100000010010000101110110111111221222111211221221211221211122211212222211212222212122211111112111121211111111111111111111111111", "positions_angstrom": [[7.891, 5.193, 6.187], [9.294, 1.879, 10.267], [6.822, 0.282, 7.917], [1.609, 0.13, 7.867], [1.877, 1.65, 10.157], [0.536, 1.276, 5.746], [8.693, 3.921, 6.851], [8.406, 7.182, 7.888], [3.509, 8.963, 11.795], [0.491, 7.145, 7.78], [8.772, 4.712, 9.925], [7.793, 1.861, 9.721], [2.058, 3.404, 5.237], [9.74, 7.282, 8.827], [9.719, 6.07, 9.984], [7.089, 8.908, 9.745], [4.563, 2.6, 8.126], [2.174, 8.384, 11.054], [4.097, 4.329, 12.895], [7.269, 5.006, 10.317], [5.439, 8.671, 7.62], [9.89, 9.513, 10.985], [3.94, 5.146, 5.098], [1.858, 6.798, 5.508], [2.756, 7.916, 9.588], [4.308, 0.776, 5.797], [5.952, 5.792, 10.877], [1.0, 9.529, 11.196], [6.03, 9.64, 8.77], [7.02, 7.79, 5.714], [1.274, 5.758, 18.072], [4.043, 0.996, 11.725], [7.302, 1.797, 8.183], [9.796, 8.726, 9.544], [4.41, 7.724, 5.352], [0.564, 7.515, 6.184], [7.098, 8.612, 11.347], [9.622, 7.086, 5.556], [4.414, 2.258, 5.048], [3.269, 2.115, 10.88], [9.508, 0.594, 11.206], [1.221, 1.483, 8.67], [6.127, 2.892, 8.223], [3.434, 6.524, 5.834], [5.335, 4.764, 11.937], [3.928, 3.719, 7.171], [5.436, 10.142, 5.44], [4.317, 1.161, 7.388], [8.194, 6.815, 6.308], [3.628, 3.622, 5.582], [8.135, 2.38, 6.899], [1.403, 7.157, 11.722], [0.884, 2.815, 6.166], [3.536, 6.479, 7.444], [10.141, 1.545, 8.933], [1.424, 10.497, 6.245], [8.848, 4.271, 8.412], [2.868, 0.084, 5.509], [5.616, 8.594, 6.003], [9.539, 3.47, 10.755], [0.703, 9.109, 5.927], [6.561, 7.12, 11.58], [3.077, 3.348, 11.901], [4.809, 10.131, 9.706], [10.112, 3.799, 6.078], [4.098, 2.669, 9.635], [3.383, 6.467, 9.087], [1.507, 2.741, 7.682], [2.405, 5.356, 9.782], [8.674, 8.742, 11.843], [4.614, 10.048, 11.323], [4.899, 6.233, 9.714], [2.415, 4.736, 16.058], [3.05, 0.479, 19.979], [10.049, 0.192, 22.13], [8.301, 9.576, 21.843], [9.992, 0.463, 19.928], [6.549, 9.254, 23.654], [8.3, 6.852, 21.651], [8.297, 1.602, 21.643], [6.559, 4.494, 18.242], [10.048, 2.984, 19.797], [6.654, 4.422, 16.159], [4.798, 8.106, 23.232], [4.656, 3.153, 17.509], [6.451, 8.194, 19.823], [1.298, 8.108, 23.235], [1.297, 4.33, 21.845], [1.321, 0.342, 18.126], [4.798, 9.577, 21.84], [8.298, 2.853, 23.229], [8.275, 5.682, 18.088], [8.299, 4.327, 21.843], [0.49, 4.554, 13.328], [8.295, 7.075, 19.58], [3.05, 1.561, 23.599], [3.053, 6.812, 23.608], [6.461, 2.97, 19.571], [6.548, 5.441, 22.134], [8.263, 0.492, 17.986], [10.085, 9.606, 18.197], [4.775, 5.618, 18.062], [4.796, 4.329, 21.844], [6.545, 6.813, 23.602], [6.547, 1.561, 23.597], [3.024, 5.682, 19.94], [8.851, 3.116, 14.738], [4.794, 6.854, 21.648], [4.861, 8.376, 17.76], [4.796, 1.603, 21.643], [10.045, 1.56, 23.602], [1.298, 9.578, 21.842], [3.048, 0.192, 22.128], [1.295, 6.856, 21.653], [6.213, 1.6, 15.482], [8.308, 1.831, 19.526], [8.3, 8.105, 23.234], [10.005, 4.439, 18.366], [3.047, 9.254, 23.655], [1.295, 1.605, 21.645], [4.797, 2.853, 23.229], [10.05, 9.252, 23.658], [10.046, 6.81, 23.611], [1.364, 7.119, 19.568], [10.048, 5.443, 22.137], [1.271, 1.809, 19.5], [1.296, 2.856, 23.231], [6.55, 0.19, 22.127], [3.047, 5.444, 22.136], [6.577, 9.614, 18.37], [10.049, 5.709, 19.993], [9.694, 9.241, 16.241], [6.619, 0.465, 20.0], [3.018, 4.432, 18.128], [4.78, 7.046, 19.507], [4.769, 1.805, 19.51], [6.547, 4.002, 23.657], [6.545, 5.696, 19.974], [4.852, 0.384, 18.148], [6.835, 9.541, 16.258], [3.337, 9.986, 16.18], [10.048, 4.001, 23.659], [3.063, 9.737, 18.23], [3.046, 4.002, 23.659], [8.358, 4.728, 15.475], [5.328, 3.161, 15.75], [3.065, 2.974, 19.56], [8.226, 1.268, 15.78], [6.18, 8.142, 14.222], [10.13, 4.881, 16.241], [10.17, 8.226, 19.711], [8.363, 3.147, 17.861], [1.876, 2.079, 14.232], [6.062, 9.715, 11.966], [8.194, 6.412, 14.872], [8.463, 8.404, 14.8], [0.819, 3.112, 15.337], [1.194, 3.172, 17.84], [1.36, 5.077, 11.707], [3.047, 5.541, 12.947], [10.212, 1.423, 16.139], [1.428, 6.747, 15.884], [3.09, 8.255, 19.683], [4.544, 3.587, 14.188], [8.282, 8.472, 18.186], [3.282, 7.386, 15.333], [4.843, 8.929, 15.444], [0.211, 7.432, 14.513], [8.418, -0.148, 14.14], [1.397, 8.304, 17.724]]}, "run_times": ["melt and quench of 2 cells with the learned potential PET-MAD, 64 runs (170 atoms): 2,707 to 6,638 s each on 4 vCPUs (AMD EPYC, Intel Xeon).", "r²SCAN relaxation, 128 runs (170 atoms): 291 to 1,567 s each on 16 vCPUs (AMD EPYC, Intel Xeon).", "HSE06 single point, 4 runs (170 atoms): 476 to 1,054 s each on 16 vCPUs (AMD EPYC, Intel Xeon)."]}